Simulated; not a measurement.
{"film": "amorphous In–Ga–Zn oxide (In:Ga:Zn = 1:1:2)", "defect": "an oxygen vacancy", "method": "Plane-wave PAW DFT in VASP 6.6.1, with the potentials In_d, Ga_d_GW, Zn, O and H, at 450 eV, in a periodic amorphous cell of about 72 metal atoms, made self-consistent at the one k-point (¼, ¼, ¼). Each run begins with a rough one in PBEsol, which in a charged cell gives a BRMIX warning, as it starts from neutral atoms. Every run is a single point at a structure that r²SCAN relaxed in our DFT code, in a cell that a learned potential had quenched. A defect's structure is a minimum from a search about one site. It needn't be the lowest there, nor its charge the stable one. The cell has one defect for about 100 O, and a uniform background cancels any charge. Its O are matched to the perfect film's by the least movement, which also names any vacant site, and a distance from the defect is from the nearest of that site and its H. The O K edge is the absorption of X-rays by one O's 1s electron, in the dipole approximation, as the mean of three polarisations. The cell is made self-consistent, without spin, with a whole 1s electron or half of one taken from that O and from the cell, in the meta-GGA r²SCAN or LAK. With that density held, the empty levels are found at four special k-points. A line's energy is its level, plus the cost in total energy of the whole hole in the same functional, plus one constant for each method, which puts crystalline ZnO's highest peak at 537.6 eV, the median of seven published spectra, which span 1.1 eV. Lines are Gaussians, 1 eV wide at half height, and there are no vibrations or excitations of a second electron. Everything is for 528 to 548 eV. The edge is where the cross-section first reaches 0.25 Mb, the mean energy is weighted by it, and a peak is a maximum that stands out by 3% of the highest. An initial-state shift is the depth of r²SCAN's 1s level with no hole, less the mean in the perfect cell. For that, the levels of the half of the atoms that lie furthest from the defect are aligned with the perfect cell's. The O is the hydroxyl's, or at a vacancy the one within 4 Å whose level the vacancy changes most, up or down. It's compared with the O at the same site of the perfect film. A film's spectrum would be the mean over all its O. In, Ga and Zn count as bonded to O within 2.65, 2.35 and 2.5 Å, and to H within 2.45, 2.2 and 2.25, and H to O within 1.3.", "film's_making": "The film is modelled by 8 cubic, periodic and stoichiometric cells of 162 atoms, with no surface and no hydrogen of their own. A learned potential cooled each from a melt, at 30 K/ps from 1,900 to 700 K, at no pressure. Most compositions were cooled more slowly, but those like this one then tend to crystallise. r²SCAN relaxed the cells to zero pressure, though a cube keeps a shear stress of about 1 GPa, and aged them: it put a vacancy (neutral, and +2) or a proton at each O, or a hydride beside each metal atom, relaxed, undid that and relaxed again, and kept any form that was over 0.04 eV lower with no O–O or metal–metal bond. A wider search can still find lower ones. A sputtered or ALD film isn't made so, and its structure may differ.", "known_errors": "At three sites in r²SCAN with a whole hole, a 3×3×3 mesh in place of the four k-points changed the cross-section by 1% on average, and moved the edge and peaks by at most 0.1 eV, though a faint peak can come or go. No larger cell was tried, and no second code has repeated a spectrum.", "lab_check": "Six measured peaks of crystalline β-Ga₂O₃, In₂O₃ and Mg(OH)₂ were compared with our nearest ones. On the scale that we had fixed beforehand, from the highest peaks of ZnO and MgO, r²SCAN's with a whole hole were 1.0 eV off on average, or 30% of the peaks' spacing, which misses our bar of 15%. That matched different peaks of MgO, so after seeing the spectra we set the scale here on ZnO alone. On it the miss is 0.5 eV (15%) with a whole hole in either functional, which is no fresh test. Half a hole does as well on the oxides, but gives no separate first peak in the hydroxide. The heights weren't checked, and we found no measured spectrum of a film like these or of a defect.", "series": "O K edges: oxygen vacancies in amorphous In–Ga–Zn oxide (In:Ga:Zn = 1:1:2)", "cell": {"name": "cell 6, site 120", "atoms_with_no_defect": "In18 Ga18 Zn36 O90", "side_Å": 12.8, "film's_density_g/cm³": 5.67}, "charge": "0", "metals_about_the_vacant_site_in_the_perfect_film": "GaZn3", "atoms_within_4_Å_of_the_defect_or_described_below,_by_their_numbers_in_this_cell,_xyz_in_Å": "the vacant site: 0.00 0.00 0.00; Ga 28: 0.48 0.46 -1.26; Zn 48: -1.60 0.53 0.41; Zn 45: 0.24 -1.78 0.98; Zn 66: 1.12 1.21 1.51; O 76: 0.78 -0.54 2.39; O 159: 2.34 0.01 -1.27; O 93: -0.16 -0.58 -2.72; O 90: -2.57 -1.12 -0.05; O 117: 0.01 2.18 -1.85; O 97: -0.36 2.60 1.24; In 0: -1.60 -1.74 -1.75; O 129: -0.56 -2.98 -0.38; O 105: -2.04 0.41 2.36; O 103: 2.20 -2.32 0.91; O 158: 2.43 2.27 0.44; O 132: -2.75 1.88 -0.64; Zn 69: 2.78 -1.94 -1.09; In 1: 0.68 3.53 -0.40; Ga 18: 3.58 1.21 -0.62; O 83: -1.06 -2.94 2.30; Zn 36: -2.19 3.15 0.70; In 2: -0.39 0.50 3.94; Zn 57: -2.37 -1.50 2.84", "about_this_form": ["In r²SCAN this form's highest filled level lies 0.3 to 0.7 eV under the conduction edge. "], "O": "atom 76", "is": "the most changed O within 4 Å", "neighbours_(and_how_many_O_each_metal_has)": "Zn at 1.96 Å (4 O), Zn at 1.98 Å (4 O), Zn at 2.01 Å (4 O), In at 2.20 Å (6 O)", "from_the_defect_Å": 2.57, "in_the_perfect_film": "Zn at 1.95 Å (4 O), Zn at 1.99 Å (5 O), Zn at 2.06 Å (5 O), In at 2.16 Å (6 O)", "moved_from_there_Å": 0.18, "initial-state_shift_in_r²SCAN_eV": 0.08, "of_which_the_change_from_the_perfect_film_eV": 0.45, "absorption_in_the_perfect_film": {"cross-section_in_Mb_at_every_0.5_eV_from_528_eV": {"r²SCAN, whole hole": "0.00 0.00 0.00 0.00 0.00 0.02 0.05 0.13 0.30 0.54 0.84 1.10 1.10 0.90 0.72 0.63 0.56 0.50 0.54 0.59 0.62 0.61 0.54 0.51 0.55 0.63 0.70 0.71 0.67 0.68 0.74 0.70 0.56 0.49 0.44 0.39 0.33 0.29 0.27 0.27 0.30", "r²SCAN, half a hole": "0.00 0.00 0.00 0.00 0.02 0.05 0.10 0.19 0.32 0.52 0.82 1.08 1.11 0.99 0.87 0.79 0.66 0.63 0.65 0.68 0.71 0.65 0.57 0.56 0.63 0.72 0.80 0.78 0.78 0.91 0.98 0.86 0.73 0.64 0.57 0.47 0.40 0.35 0.33 0.34 0.37", "LAK, whole hole": "0.00 0.00 0.00 0.00 0.01 0.02 0.07 0.16 0.33 0.57 0.89 1.11 1.03 0.80 0.65 0.59 0.53 0.49 0.54 0.57 0.58 0.57 0.51 0.49 0.54 0.61 0.67 0.67 0.63 0.65 0.73 0.69 0.56 0.49 0.43 0.37 0.32 0.29 0.26 0.27 0.30"}, "peaks_in_eV_(and_Mb)": {"r²SCAN, whole hole": "533.7 (1.14), 538.2 (0.62), 541.3 (0.71), 543.1 (0.75)", "r²SCAN, half a hole": "533.8 (1.13), 537.9 (0.71), 541.1 (0.80), 542.9 (0.98)", "LAK, whole hole": "533.6 (1.12), 538.1 (0.58), 541.2 (0.68), 543.1 (0.73)"}, "edge_eV": {"r²SCAN, whole hole": 531.88, "r²SCAN, half a hole": 531.75, "LAK, whole hole": 531.79}, "mean_energy_eV": {"r²SCAN, whole hole": 538.89, "r²SCAN, half a hole": 539.12, "LAK, whole hole": 538.85}}, "absorption_with_the_defect": {"cross-section_in_Mb_at_every_0.5_eV_from_528_eV": {"r²SCAN, whole hole": "0.00 0.00 0.00 0.00 0.00 0.02 0.06 0.14 0.32 0.60 0.93 1.25 1.21 0.84 0.57 0.52 0.56 0.56 0.55 0.57 0.57 0.58 0.54 0.46 0.44 0.50 0.56 0.62 0.61 0.57 0.63 0.69 0.63 0.57 0.54 0.50 0.44 0.37 0.32 0.31 0.32", "r²SCAN, half a hole": "0.00 0.00 0.00 0.00 0.02 0.06 0.11 0.22 0.40 0.62 0.94 1.32 1.30 0.93 0.70 0.69 0.69 0.69 0.69 0.67 0.67 0.66 0.56 0.51 0.52 0.58 0.68 0.73 0.66 0.70 0.80 0.80 0.74 0.71 0.68 0.60 0.51 0.43 0.39 0.39 0.38", "LAK, whole hole": "0.00 0.00 0.00 0.00 0.00 0.03 0.07 0.17 0.37 0.64 0.98 1.27 1.12 0.73 0.50 0.49 0.54 0.54 0.54 0.56 0.54 0.54 0.51 0.44 0.44 0.49 0.54 0.59 0.58 0.54 0.61 0.67 0.62 0.56 0.52 0.47 0.43 0.37 0.32 0.31 0.31"}, "peaks_in_eV_(and_Mb)": {"r²SCAN, whole hole": "533.7 (1.30), 538.5 (0.58), 541.7 (0.63), 543.5 (0.69)", "r²SCAN, half a hole": "533.7 (1.38), 541.4 (0.73), 543.2 (0.82)", "LAK, whole hole": "533.6 (1.28), 537.4 (0.56), 541.7 (0.60), 543.5 (0.67)"}, "edge_eV": {"r²SCAN, whole hole": 531.83, "r²SCAN, half a hole": 531.6, "LAK, whole hole": 531.73}, "mean_energy_eV": {"r²SCAN, whole hole": 538.93, "r²SCAN, half a hole": 539.03, "LAK, whole hole": 538.89}}, "change_from_the_perfect_film_eV": {"edge": {"r²SCAN, whole hole": -0.04, "r²SCAN, half a hole": -0.14, "LAK, whole hole": -0.06}, "mean energy": {"r²SCAN, whole hole": 0.05, "r²SCAN, half a hole": -0.09, "LAK, whole hole": 0.04}}, "run_times": ["r²SCAN ground state, with core levels and field gradients, in VASP, 2 runs (161 to 162 atoms): 575 to 880 s each on 16 vCPUs (AMD EPYC).", "r²SCAN single point with a core hole, and its absorption at that density, in VASP, 2 runs (161 to 162 atoms): 1,578 to 2,124 s each on 16 vCPUs (AMD EPYC, Intel Xeon).", "r²SCAN single point with half a core hole, and its absorption at that density, in VASP, 2 runs (161 to 162 atoms): 2,249 to 2,607 s each on 16 vCPUs (AMD EPYC).", "LAK single point with a core hole, and its absorption at that density, in VASP, 2 runs (161 to 162 atoms): 1,925 to 1,999 s each on 16 vCPUs (AMD EPYC, Intel Xeon).", "LAK ground state, with core levels and field gradients, in VASP, 2 runs (161 to 162 atoms): 581 to 690 s each on 16 vCPUs (Intel Xeon)."]}